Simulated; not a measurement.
{"formula": "C12H10O2", "space_group": "P2_1/c", "property": "effective masses", "method": {"name": "r²SCAN+rVV10 without spin–orbit coupling or phonons, as the bare bands' conductivity masses, averaged over each edge's carriers at 300 K", "program": "The DFT code and BoltzTraP2 26.3.1"}, "notes": ["A carrier's mass is the harmonic mean over directions.", "The distance to the next band is the least at one k-point, among the states within 0.1 eV of the edge.", "The remaining notes are on the crystal's structure and ground state.", "In a crystal of molecules, the gap in r²SCAN+rVV10 was typically 35 to 45% narrower than by G₀W₀ in our tests."], "caution": "Some of these results are doubtful; see the notes after them.", "structure": {"cell": {"a": 9.013, "b": 5.828, "c": 9.207, "beta": 106.09}, "sites": [["C", "4e", 0.0209, 0.1882, 0.4136], ["C", "4e", 0.1286, 0.6191, 0.0881], ["C", "4e", 0.1491, 0.0714, 0.5009], ["C", "4e", 0.2596, 0.7367, 0.1774], ["C", "4e", 0.3204, 0.186, 0.9183], ["C", "4e", 0.3736, 0.6674, 0.7534], ["H", "4e", 0.0333, 0.1655, 0.8456], ["H", "4e", 0.2691, 0.2257, 0.7989], ["H", "4e", 0.2731, 0.0263, 0.9484], ["H", "4e", 0.4449, 0.1704, 0.9401], ["H", "4e", 0.4756, 0.584, 0.8194], ["O", "4e", 0.2967, 0.1292, 0.5109]], "relaxed_in": "r²SCAN+rVV10", "starting_structure": "a measured one from the Crystallography Open Database"}, "values": {"electron_mass_mₑ": 2.6, "electron_masses_by_direction_mₑ": {"at 18° from the normal to the bc plane": 1.1, "along b": 4.1, "at 18° from c": 25}, "electron_density_of_states_mass_mₑ": 4.2, "effective_density_of_conduction_states_at_300_K_per_cm3": 2.1e+20, "conduction_bottom_at": "Γ", "distance_to_the_next_conduction_band_eV": 0.02, "hole_mass_mₑ": 5.6, "hole_masses_by_direction_mₑ": {"at 3° from c": 2.9, "along b": 5.8, "at 3° from the normal to the bc plane": 42}, "hole_density_of_states_mass_mₑ": 5.7, "effective_density_of_valence_states_at_300_K_per_cm3": 3.5e+20, "valence_top_at": "Γ", "distance_to_the_next_valence_band_eV": 0.09}, "ground_state": {"method": "r²SCAN+rVV10", "program": "dft", "energy_above_hull_meV_per_atom": 387, "magnetic_order": "none"}, "notes_on_the_results": {"notes": ["The remaining notes are on the crystal's structure and ground state.", "Its volume ends 6% smaller than in the measured structure from which it began. The calculation leaves out thermal and zero-point expansion."], "on_the_method": {"known_error": "We have no test on crystals of molecules or on bands as narrow as its holes', whose masses depend strongly on the functional, and whose real carriers often hop as small polarons."}}, "run_times": {"this_property": ["r²SCAN+rVV10 single point with band energies, 6 runs (48 atoms, 24 k-points): from 11 s (bands at 31 k-points) to 56 s (bands at 320 k-points) on 16 vCPUs, summing to 2.9 min.", "BoltzTraP2, band interpolation and Boltzmann transport (48 atoms, 4 bands, 546 irreducible k-points): 15 s on 4 vCPUs (AMD EPYC).", "Together these used 47 vCPU-minutes."]}}